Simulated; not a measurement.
{"formula": "ZnVMoO4", "space_group": "C2/c", "property": "magnetic ground state among collinear orders", "method": {"name": "r²SCAN+U (U = 1 eV on V and 2.7 eV on Mo)", "program": "dft", "known_error": "On oxides and halides with a U in our tests, it told rightly whether a magnet has a net moment or is an antiferromagnet in 158 of 184, missed measured ordered moments by 0.3 μB on average, and gave an order to 10 of 11 that really have none. Its competing phases and elements may have used one too. Put on one zero, their energies agreed within 0.13 meV per atom in nine of ten, but about one magnetic run in fifty ended in another state."}, "notes": ["The moments are spins alone, and a site's is that within a sphere whose radius is about 0.4 of its atom's shortest bond. That holds only a third to three quarters of a 4d or 5d ion's spin.", "The gap in r²SCAN+U may be too narrow, but a U on Mo or W can also open a gap in a crystal that is really a metal.", "With a U, an order of the d orbitals can distort a crystal far more than it really does."], "caution": "Some of these results are doubtful; see the notes after them.", "values": {"magnetic_order": "antiferromagnetic", "kind_of_order_is_decided_in_this_method": true, "net_moment_μB_per_formula_unit": 0.0, "site_moments_μB": {"V": [1.53, -1.53], "Mo": [1.69, -1.69]}, "list_of_orders": [{"order": "the ground state's order (spins opposed in none of the Mo–V pairs at 3.02 Å, all of the V–V pairs at 3.03 Å, all of the Mo–V pairs at 3.07 Å and all of the Mo–Mo pairs at 5.24 Å)", "energy_meV_per_magnetic_atom": -114}, {"order": "spins opposed in half of the Mo–V pairs at 3.02 Å, all of the V–V pairs at 3.03 Å, half of the Mo–V pairs at 3.07 Å and none of the Mo–Mo pairs at 5.24 Å", "energy_meV_per_magnetic_atom": -98}, {"order": "spins opposed in half of the Mo–V pairs at 3.02 Å, half of the V–V pairs at 3.03 Å, all of the Mo–V pairs at 3.07 Å and half of the Mo–Mo pairs at 5.24 Å", "energy_meV_per_magnetic_atom": -88}, {"order": "spins opposed in all of the Mo–V pairs at 3.02 Å, all of the V–V pairs at 3.03 Å, none of the Mo–V pairs at 3.07 Å and all of the Mo–Mo pairs at 5.24 Å", "energy_meV_per_magnetic_atom": -76}, {"order": "Mo opposed to V (spins opposed in all of the Mo–V pairs at 3.02 Å, none of the V–V pairs at 3.03 Å, all of the Mo–V pairs at 3.07 Å and none of the Mo–Mo pairs at 5.24 Å)", "energy_meV_per_magnetic_atom": -52}, {"order": "parallel spins", "energy_meV_per_magnetic_atom": 0}]}, "structure": {"cell": {"a": 8.543, "b": 8.617, "c": 6.031, "beta": 134.48}, "sites": [["Zn", "4e", 0, 0.3756, 0.25], ["V", "4c", 0.25, 0.25, 0], ["Mo", "4a", 0, 0, 0], ["O", "8f", 0.0071, 0.2463, 0.9855], ["O", "8f", 0.2447, 0.0164, 0.9933]], "relaxed_in": "r²SCAN+U (U = 1 eV on V and 2.7 eV on Mo)", "starting_structure": "a calculated one from the Alexandria database"}, "ground_state": {"method": "r²SCAN+U", "program": "dft", "energy_above_hull_meV_per_atom": 7}, "notes_on_the_results": {"notes": ["By their coarse meshes of k-points, the list's energies can be several meV off.", "The crystal's structure is within 0.1 Å of space group Imma.", "The crystal's relaxation began in space group Imma with 14 atoms in the primitive cell, and didn't keep that symmetry.", "Spins are opposed in all of the Mo–Mo pairs at 3.02 Å and in half of the Mo–V pairs at 3.04 Å. The spins form alternating (001) layers, 2.2 Å apart.", "This is the lowest state found from 15 collinear starts. The list's distances and energies, per V or Mo atom, are from rougher runs with fewer k-points, on the structure relaxed from parallel spins. With the two compared states relaxed and with the full k-points, this state lies 135 meV per V or Mo atom below parallel spins. The list leaves out further states, from −83 up.", "The electrons with a U may settle in several states, and this is the lowest that a search found in this cell. The orbitals with a U have less symmetry than the starting structure, and the atoms were free to follow.", "A U works against bonds between atoms of Mo or W, and favours moments in their place: in our tests with r²SCAN, it removed the pairs of MoO₂'s measured structure, and took the real La₂Mo₂O₇ from 9 to 67 meV per atom above the hull. Here such atoms have moments and lie near enough to bond, so those moments, the structure and any gap may be false, and the crystal may seem more stable than it is."]}}